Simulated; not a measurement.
{"formula": "Zr2Nb4C3As3", "space_group": "C2/c", "property": "plasma frequency and Fermi velocity", "method": {"name": "r²SCAN", "program": "The DFT code and BoltzTraP2 26.3.1", "known_error": "In our tests on 28 metals, its plasma frequencies missed the measured ones by 13% in the median and were mostly too high, most of all in the magnets Fe and FeSn, at 1.7 and 2.6 times the measured."}, "notes": ["BoltzTraP2 interpolated the bands from 1145 irreducible k-points. The sums over the Fermi surface are at 300 K, without spin–orbit coupling. The plasma frequency is Drude's, unscreened. All electrons are taken to have one mean free path λ, which isn't calculated. Correlations that make electrons heavier are left out."], "structure": {"cell": {"a": 10.135, "b": 5.857, "c": 12.575, "beta": 105.57}, "sites": [["Zr", "8f", 0.0484, 0.0824, 0.8976], ["Nb", "8f", 0.1144, 0.4153, 0.093], ["Nb", "8f", 0.2196, 0.4175, 0.407], ["C", "4c", 0.25, 0.25, 0], ["C", "8f", 0.0842, 0.2525, 0.4999], ["As", "4e", 0, 0.5712, 0.25], ["As", "8f", 0.173, 0.0901, 0.2501]], "relaxed_in": "r²SCAN", "starting_structure": "a calculated one from the Open Quantum Materials Database"}, "values": {"plasma_frequency_eV": 3.05, "rms_fermi_velocity_1e5_m_per_s": 4.73, "resistivity_times_mean_free_path_1e-16_ohm_m2": 26.2, "lowest_plasma_frequency_eV": 2.82, "highest_plasma_frequency_eV": 3.16, "resistivity_times_mean_free_path_along_best_axis_1e-16_ohm_m2": 24.2, "resistivity_times_mean_free_path_along_worst_axis_1e-16_ohm_m2": 31.1}, "ground_state": {"method": "r²SCAN", "program": "dft", "energy_above_hull_meV_per_atom": 9, "magnetic_order": "none"}, "notes_on_the_results": {"notes": ["The plasma frequency is 3.16 eV along b, 3.14 at 10° from a and 2.82 at 10° from the normal to the ab plane, with a root mean square of 3.05. On their own k-mesh, these sums have 0.24 states per eV and atom at the Fermi level.", "The resistivity times λ is 24.2 × 10⁻¹⁶ Ω m² at 10° from a, 24.5 along b and 31.1 at 10° from the normal to the ab plane, with a harmonic mean of 26.2."]}, "run_times": {"this_property": ["r²SCAN single point with band energies, 8 runs (24 atoms, 144 k-points): from 40 s (bands at 70 k-points) to 2.9 min (bands at 320 k-points) on 16 vCPUs, summing to 13 min.", "BoltzTraP2, band interpolation and Boltzmann transport, 4 runs (24 atoms): from 4 s (11 bands, 448 irreducible k-points) to 9 s (11 bands, 1,145 irreducible k-points) on 4 vCPUs (AMD EPYC), summing to 23 s.", "Together these used 3.6 vCPU-hours."]}}